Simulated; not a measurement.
{"formula": "C19H14NP", "space_group": "P-1", "property": "Bader charges", "method": {"name": "r²SCAN+rVV10, with Bader's analysis of the density", "program": "our DFT code", "known_error": "In our tests on over 100 crystals, our DFT code's and VASP's mean charges of an element differed by 0.01 e in the median, and by about 0.3 e at most, in perchlorates, where our DFT code's match a calculation with all the electrons."}, "notes": ["Sites are numbered by element in the order of the structure's list, and are given only where an element's atoms differ by 0.05 e or more.", "A Bader charge is not an oxidation state: in a salt it's usually smaller, and in an alloy it also counts how the atoms share the space.", "Our own script averages the atoms' charges, and gives any maximum of the density on a bond between two like atoms of a non-metal or metalloid to those atoms.", "The remaining notes are on the crystal's structure and ground state.", "In a crystal of molecules, the gap in r²SCAN+rVV10 was typically 35 to 45% narrower than by G₀W₀ in our tests."], "structure": {"cell": {"a": 8.294, "b": 9.896, "c": 10.26, "alpha": 107.15, "beta": 103.63, "gamma": 108.66}, "sites": [["C", "2i", 0.0109, 0.207, -0.0023], ["C", "2i", 0.0374, 0.5801, 0.383], ["C", "2i", 0.0411, 0.7174, 0.4727], ["C", "2i", 0.0722, 0.3378, 0.9671], ["C", "2i", 0.1045, 0.2083, 0.1304], ["C", "2i", 0.1161, 0.1251, 0.445], ["C", "2i", 0.122, 0.2655, 0.5405], ["C", "2i", 0.1275, 0.5381, 0.7215], ["C", "2i", 0.2259, 0.4708, 0.069], ["C", "2i", 0.2574, 0.341, 0.2326], ["C", "2i", 0.2908, 0.3843, 0.646], ["C", "2i", 0.2899, 0.5203, 0.7361], ["C", "2i", 0.3199, 0.4738, 0.2029], ["C", "2i", 0.3451, 0.0628, 0.8588], ["C", "2i", 0.3635, 0.1807, 0.8085], ["C", "2i", 0.4304, 0.9644, 0.8224], ["C", "2i", 0.4444, 0.8963, 0.3129], ["C", "2i", 0.464, 0.0149, 0.2631], ["C", "2i", 0.4688, 0.2019, 0.7219], ["H", "2i", 0.0002, 0.336, 0.8632], ["H", "2i", 0.0572, 0.1074, 0.1562], ["H", "2i", 0.11, 0.895, 0.082], ["H", "2i", 0.1288, 0.6446, 0.7924], ["H", "2i", 0.163, 0.565, 0.3958], ["H", "2i", 0.1684, 0.8114, 0.5538], ["H", "2i", 0.2714, 0.573, 0.0447], ["H", "2i", 0.2635, 0.0478, 0.9263], ["H", "2i", 0.2941, 0.2549, 0.8359], ["H", "2i", 0.3279, 0.3426, 0.3373], ["H", "2i", 0.362, 0.8815, 0.3799], ["H", "2i", 0.4174, 0.6125, 0.8192], ["H", "2i", 0.3981, 0.0914, 0.2931], ["H", "2i", 0.4147, 0.872, 0.861], ["P", "2i", 0.4958, 0.351, 0.6477], ["N", "2i", 0.1106, 0.0114, 0.3654]], "relaxed_in": "r²SCAN+rVV10", "starting_structure": "a measured one from the Crystallography Open Database"}, "values": {"mean_charges_e": {"C": -0.07, "H": 0.07, "P": 1.7, "N": -1.27}, "charges_of_unlike_sites_e": {"C1": -0.05, "C2": -0.02, "C3": 0.0, "C4": -0.04, "C5": -0.06, "C6": 0.91, "C7": 0.09, "C8": -0.03, "C9": -0.04, "C10": -0.06, "C11": -0.58, "C12": -0.02, "C13": -0.63, "C14": -0.04, "C15": -0.03, "C16": -0.05, "C17": -0.04, "C18": -0.04, "C19": -0.62}, "mean_basin_volumes_Å3": {"C": 11.5, "H": 6.7, "P": 17.9, "N": 21.2}}, "ground_state": {"method": "r²SCAN+rVV10", "program": "our DFT code", "energy_above_hull_meV_per_atom": 214, "magnetic_order": "none"}, "notes_on_the_results": {"notes": ["The remaining notes are on the crystal's structure and ground state.", "Its volume ends 5% smaller than in the measured structure from which it began. The calculation leaves out thermal and zero-point expansion."]}, "run_times": {"this_property": ["Our DFT code, r²SCAN+rVV10 single point with Bader charges (70 atoms, 80 k-points): 39 s on 16 vCPUs (AMD EPYC)."]}}